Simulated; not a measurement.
{"title": "Diffusion of Be through MoSi₂, by Si vacancies", "series": ["Be in silicides, on a non-metal's site", "Guests in MoSi₂, on the Si site"], "method": "Plane-wave PAW DFT in our DFT code, in a neutral periodic cell of the ideal crystal, of fixed size, at 0 K, with no zero-point energy or spin–orbit coupling. The learned potential PET-OMat-S 1.0 proposed starting structures, and gives none of the values. r²SCAN relaxed them with quicker settings: a 2×2×2 k-mesh, a smearing of 0.2 eV, coarser grids, larger cores for a host's late metals, and plane waves that fade out around 390 eV. r²SCAN's energies are single points at those structures, on a 5×5×5 mesh (interpolated from a coarser one) with that cutoff at 450 eV and a search for lower electronic and magnetic states, and are extrapolated from a smearing of 0.1 eV to none. PBEsol, RPBE and optB86b-vdW gave single points on the coarse mesh, with spin only where r²SCAN has moments and with those structures stretched to each one's own lattice, and take r²SCAN's correction for the mesh.", "search": "The potential found 15 forms and tried 51 paths between them. r²SCAN then made 11 relaxations, screened the saddles that could matter by single points, and made 6 climbing-image elastic bands, from bent starts. No saddle's vibrations were calculated. The search allows one vacancy, within 4.7 Å of the guest, and at most one host atom on a wrong site, so it leaves out clusters of vacancies. This is diffusion through the perfect lattice, while in a real film grain boundaries are often much faster.", "definitions": "The migration barrier is the highest saddle of the lowest path found on which the guest can travel without end, over the defect's lowest form. The pair has to travel as a whole, so the vacancy must also get round the guest, or leave it and come back. A binding energy is positive where the two attract. The activation energies are the highest saddle over the lone guest on its site, with and without the cost of making the vacancy, and hold at low temperature while few guests are paired. But where a vacancy costs less than the binding energy, most guests on these sites are paired in equilibrium, so the one with equilibrium vacancies counts from the pair, and equals the migration barrier. Clusters aren't allowed for. A guest that prefers another sort of site has to pay that difference too. A removed host atom goes to a reservoir at either of two limits. Each is where the host meets that pure element (body-centred cubic Mo; diamond-cubic Si) or, if that comes first, where the other element's vacancies cost nothing. Each method has its own limits, which are named as in r²SCAN. These are outer bounds, which ignore antisites, the host's other compounds and any that the guest would form. A relaxation volume is by how much the defect would swell the crystal at a fixed shape (which the bulk modulus also assumes), and directions are on the conventional cell's three axes.", "known_errors": "Against measurements, the main method's activation energies with equilibrium vacancies, taken at a pure element's chemical potential or midway between the two and not at these records' narrower limits, were 51% off on average (2.25 eV, and at worst 101% too high, for Mo in MoSi₂) for 10 cases in TiC, ZrC, NbC, NiAl, MoSi₂, TiSi₂, CoSi₂ and TiN, and 9 were too high. That misses our mark for the values. The other functionals erred alike. The cell's size and the search's limits explain a part. The rest, which wasn't tested, is probably that real samples are off stoichiometry, and diffuse by clusters of defects or along boundaries. So diffusion in a real film may be many decades faster. The barrier wasn't checked apart from the other terms. In tests, a final mesh 1.6 times as dense moved 9 barriers by 0.01 eV on average (0.4% of their size, and 0.03 eV at most), and 21 vacancies' formation energies by 0.03 eV on average (1.4% of their size, and 0.13 eV at most). Cells of twice the size moved 14 barriers by 0.09 eV on average (3.0% of their size, and 0.39 eV at most), and 12 vacancies' formation energies by 0.07 eV on average (2.3% of their size, and 0.29 eV at most). VASP in our DFT code's place moved 7 barriers by 0.01 eV on average (0.3% of their size, and 0.02 eV at most), and 4 vacancies' formation energies by 0.01 eV on average (0.3% of their size, and 0.02 eV at most). The search can miss a lower path or form. Of 53 routes that a test searched again, twice as hard and with other potentials, 4 ended with a saddle or a resting form over 0.1 eV lower, and 2 with one that much higher, by up to 23% of the barrier. Binding energies are less sure in proportion. The denser mesh moved 7 of them by 0.03 eV on average (9% of their size, and 0.06 eV at most), and the larger cells moved 10 by 0.04 eV (10%, and 0.14 eV at most).", "doubts": ["Some of these results are doubtful; see the notes after them."], "host": {"name": "MoSi₂", "structure": "tetragonal MoSi₂ type", "space_group": "I4/mmm (139)", "r²SCAN lattice constants, Å": [3.202, 3.202, 7.819], "r²SCAN bulk modulus, GPa": 219, "supercell": "192 sites, at least 15.01 Å from their images", "formation energy, eV per atom": {"r²SCAN": -0.47, "PBEsol": -0.6, "RPBE": -0.46, "optB86b-vdW": -0.46}, "r²SCAN mean Bader charges, e": {"Mo": 0.15, "Si": -0.08}, "r²SCAN chemical potentials, in eV from the pure elements'": {"Mo-rich": {"Si": -0.71}, "Si-rich": {"Mo": -1.41}}}, "values": {"migration barrier, eV": {"r²SCAN": 0.53, "PBEsol": 0.55, "RPBE": 0.51, "optB86b-vdW": 0.5}, "binding energy of the lowest pair, eV": {"PBEsol": -0.46, "RPBE": -0.45, "optB86b-vdW": -0.46}, "activation energy at a fixed concentration of vacancies, eV": {"r²SCAN": 1.09, "PBEsol": 1.01, "RPBE": 0.96, "optB86b-vdW": 0.96}, "the path's highest hop that moves the guest": {"in which": "the guest moves 2.56 Å", "its top over the lowest pair, eV": {"r²SCAN": 0.53, "PBEsol": 0.55, "RPBE": 0.51, "optB86b-vdW": 0.5}}, "directions": "That barrier is for travel within the (0 0 1) plane or any equivalent. A vacancy that goes further than 4.7 Å from the guest wasn't tried, and might open more directions at that barrier.", "migration barrier in all three dimensions (an upper bound), eV": {"r²SCAN": 1.62, "PBEsol": 1.54, "RPBE": 1.48, "optB86b-vdW": 1.42}}, "rates": {"about": "Each is log₁₀ of a rate in s⁻¹, as ν exp(−E/kT) with that functional's energy. ν is 5.3 THz, the frequency in a sine-shaped well of the limiting hop's r²SCAN height, length and mass. That leaves out the entropy and the number of equivalent hops, which can add two or more decades, and an error of 0.1 eV is 0.75 decades at 400 °C.", "one pair's passages over the highest saddle": {"100 °C": {"r²SCAN": 5.6, "PBEsol": 5.2, "RPBE": 5.8, "optB86b-vdW": 6.0}, "400 °C": {"r²SCAN": 8.8, "PBEsol": 8.6, "RPBE": 8.9, "optB86b-vdW": 9.0}, "800 °C": {"r²SCAN": 10.3, "PBEsol": 10.1, "RPBE": 10.3, "optB86b-vdW": 10.4}}}, "the lowest form, in r²SCAN": {"form": "The guest is on a site of Si, 0.02 Å from its centre. Empty site: Si (4.5 Å from the guest).", "guest's nearest atoms' distances, Å": {"Si": [2.48, 2.53, 2.53, 2.54, 2.6, 3.14, 3.14, 3.18, 3.18], "Mo": [2.61, 2.62, 2.64, 2.64, 2.65]}, "guest's Bader charge, e": 1.42, "guest's Bader volume, Å³": 2.9, "guest's moment, μB": 0.0, "relaxation volume, Å³": -4.7, "atoms around the guest (x y z from it, Å)": "Si -0.01 0.01 -2.48; Si -1.54 -1.53 1.30; Si 1.53 1.54 1.30; Si -1.54 1.54 1.31; Si 1.54 -1.54 1.41; Mo 1.61 -1.61 -1.28; Mo -0.05 0.05 2.62; Mo 1.61 1.64 -1.30; Mo -1.64 -1.61 -1.30; Mo -1.64 1.64 -1.30; Si 3.14 0.00 0.01; Si 0.00 -3.14 0.01; Si -0.01 3.18 0.01; Si -3.18 0.01 0.01"}, "the highest saddle, in r²SCAN": {"on a hop in which": "the guest moves 2.56 Å", "guest's nearest atoms' distances, Å": {"Mo": [2.38, 2.38], "Si": [2.46, 2.46, 2.5, 2.5]}, "guest's Bader charge, e": 1.52, "guest's Bader volume, Å³": 3.0, "guest's moment, μB": 0.0}, "path": {"about": "Energies here are r²SCAN's with the quicker settings, over form A, which is the lowest with the final ones. These hops can be repeated without end, and each round advances the guest by 1.6 Å along [0 1 0] on average.", "forms": {"A": {"energy, eV": 0.0, "form": "The guest is on a site of Si, 0.02 Å from its centre. Empty site: Si (4.5 Å from the guest)."}, "B": {"energy, eV": 0.12, "form": "The guest is on a site of Si, 0.07 Å from its centre. Empty site: Si (3.1 Å from the guest)."}, "C": {"energy, eV": 0.2, "form": "The guest is on a site of Si, 0.04 Å from its centre. Empty site: Si (2.6 Å from the guest)."}}, "hops": [{"from": "B", "to": "C", "in which": "an atom of Si moves 2.22 Å", "top, eV": 0.42}, {"from": "C", "to": "C", "in which": "the guest moves 2.56 Å", "top, eV": 0.54}, {"from": "C", "to": "B", "in which": "an atom of Si moves 2.22 Å", "top, eV": 0.42}]}, "notes_on_the_results": {"doubts": ["In r²SCAN the guest and a vacancy on the Si sites still repel by 0.57 eV when 4.52 Å apart. If that comes from the cell's size, that site's solution, binding and activation energies are off by up to as much."]}, "run_times": ["r²SCAN relaxation of the perfect supercell, in our DFT code (192 atoms): 129 s on 16 vCPUs (AMD EPYC).", "r²SCAN single points at the full cutoff, on the fine mesh with a search for lower electronic states, and on the coarse mesh, in our DFT code, 2 runs (191 to 192 atoms): 674 to 718 s each on 32 vCPUs (AMD EPYC).", "single points in PBEsol, RPBE, optB86b-vdW, in our DFT code, 2 runs (191 to 192 atoms): 216 to 300 s each on 8 vCPUs (AMD EPYC).", "relaxations of a reference crystal or molecule in each functional, in our DFT code, 8 runs (1 to 8 atoms): 5 to 59 s each on 8 vCPUs (AMD EPYC, Intel Xeon).", "a search for forms and paths with the learned potential PET-OMat-S 1.0, which only proposes structures (191 atoms): 920 s on 8 vCPUs (AMD EPYC).", "a stretch of the search for the lowest path, which is many r²SCAN relaxations and elastic bands, in our DFT code (191 atoms): 163 s on one H100.", "r²SCAN single points at the full cutoff, on the fine mesh with a search for lower electronic states, and on the coarse mesh, in our DFT code, 8 runs (191 to 192 atoms): 51 to 60 s each on one H100.", "single points in PBEsol, RPBE, optB86b-vdW, in our DFT code, 2 runs (191 to 192 atoms): 14 to 50 s each on one H100.", "a search for single sites' forms with the learned potential PET-OMat-S 1.0, which only proposes structures, 2 runs (191 to 192 atoms): 75 to 585 s each on 4 vCPUs (AMD EPYC).", "r²SCAN relaxations of one site, in our DFT code, 2 runs (191 to 192 atoms): 144 to 179 s each on 8 vCPUs (AMD EPYC)."]}